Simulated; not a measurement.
{"property": "core-level binding energies and their shifts (XPS)", "surface": "bare AlN(10-10)", "species": "HfCp(NMe2)3 ((cyclopentadienyl)tris(dimethylamido)hafnium), after a reaction on the surface. It is split into C9H17HfN2 (bonded to the surface's Al and N) and C2H6N (bonded to the surface's Al). Within the adsorbate 1 Hf–N bond opened.", "structure_from": "r²SCAN+rVV10 in our DFT code relaxed it, after a search with a learned potential. That search was for the whole adsorbate and met this product on the way, so other products may lie lower, and the barrier to it wasn't calculated. In that functional it lies at -5.06 eV from the clean slab and the free adsorbate.", "series": ["Core levels of the products of the adsorption of compounds of Hf on bare AlN(10-10), changing the ligands", "Core levels of the products of the adsorption of HfCp(NMe2)3 on the bare nonpolar faces of hexagonal semiconductors, changing the compound"], "slab": "The slab was cut from the bulk crystal, with 4 bilayers and a bare, relaxed back. The lowest 2 are held. Its pattern was then repeated in a wider cell. Here its cell has 88 Al, 91 N, Hf, 11 C and 23 H in all, on 1.70 nm², which makes 0.59 of the added species per nm².", "definition": "A binding energy is the energy that takes one electron out of that atom's core shell, with the other electrons relaxed and the nuclei held, as in the main line of an X-ray photoelectron spectrum (XPS). It counts from the clean face's vacuum level, with the substrate's own lines held where they are on the clean face, as spectra are aligned in practice. A measured spectrum counts from the sample's Fermi level, and so lies several eV lower, so it's the distances between the lines here, the substrate's included, that compare with one. A shift is this line less the other, so that a positive one is a higher binding energy. Its initial-state part is the change in the depth of the shell's Kohn–Sham level without a hole, and its final-state part is the rest, which is negative where the hole is better screened. Satellites, multiplets and vibrations are left out.", "method": "Plane-wave PAW DFT in VASP 6.6.1, in r²SCAN, HSE06 and PBEsol, all on that one structure, with a cutoff of 450 eV, real-space projectors, Gaussian smearing of 0.05 eV, the Γ point, and the Coulomb kernel cut off across the vacuum. The PAW files are Al_GW, N_GW, Hf_sv_GW, C and H. Each energy is the difference of two self-consistent total energies, with and without the hole (ΔSCF). The hole is spherical and has no spin, and the rest of the core is frozen. The runs have no spin. The electron leaves the slab. Our own classical correction turns the thin slab, with a hole in every cell, into a thick solid with one hole. It treats the hole as a charge in a layered dielectric (after Komsa and Pasquarello, Phys. Rev. Lett. 110, 095505, 2013), whose permittivity is the slab's own answer to a field in r²SCAN. With a hole the bands' fillings are held, with few or no empty bands, so VASP's warnings of too few bands and of their order are expected. The energy is minimised until a step gains under 3 meV, or for at most 16 steps (twice, if those still gain over 30), in PBEsol from the ground state's orbitals, and then in each other functional from the last one's. That aims at the state which grows out of the ground state, though where the hole pulls an empty level down, electrons can drift into it. Charges are Bader's, from critic2, and count the hole's own. They're only a rough guide to a shift, since a hole makes its atom's basin swell, and the border between two atoms of one element moves easily. So a species' gain of Bader electrons overstates what the hole draws from the slab, most of all where its atom is bonded to the surface. A bond here is a distance within about 0.4 Å of the sum of two covalent radii.", "scale": "The calculation gives only differences, so each functional is made to match one measured line of each element, which no shift depends on: Hf 4f7/2 at 14.2 eV from the Fermi level in hafnium (as given by the X-Ray Data Booklet), with HSE06 made to match r²SCAN on HfCl4 gas instead; N 1s at 405.52 eV in NH3 gas (as given by Jana and Herbert, 2023); C 1s at 290.84 eV in CH4 gas (as given by Wang and Chong, 2025); Al 2p3/2 at 72.7 eV from the Fermi level in aluminium (as given by Preobrajenski et al., 2021), with HSE06 made to match r²SCAN on AlCl3 gas instead. ", "known_errors": "Our lab check was on OH, water and small molecules on oxides, half of them on TiO₂. r²SCAN missed 14 measured shifts between two lines of one element in one sample by 0.30 eV on average, or 11% of their mean size (HSE06 by 0.31 eV and PBEsol by 0.29 eV), and by 1.1 at most, and had the right sign in 14 of the 14 of 0.2 eV or more. It missed 4 distances between lines of unlike elements by 0.34 eV on average, or 0.16% (HSE06 by 0.26 eV and PBEsol by 0.53 eV), and by 0.5 at most. That met our own marks. It had no case like this one, with such a species on this sort of substrate, so these values' errors may be larger. A transition metal's own line in a compound is less sure: r²SCAN missed 6 measured shifts of Ti, Cr, Fe and Co between gases by 0.45 eV on average, or 18% (HSE06 by 0.30 eV). The scale of Hf and Al is set in a metallic crystal, and carries over to other materials less well. On such scales r²SCAN's binding energies of gases were off from measurements by -0.1 to +0.1 eV for Sn, -1.2 to -0.3 eV for Ti, -1.1 to -0.3 eV for Cr, +0.3 to +0.4 eV for Fe and +0.2 to +0.9 eV for Co (at most 0.3%), and no other element was tested. A distance between such a line and another element's has that error too, and shifts between like compounds should be surer. On the molecules by which we chose the PAW files, r²SCAN's shifts differed on average from those of all-electron PySCF, whose whole core relaxes, by 0.04 eV for Hf (2%; 3 molecules; 0.25 eV in the final-state part alone), 0.04 eV for N (1%; 8 molecules; 0.02 eV in the final-state part alone), 0.05 eV for C (1%; 10 molecules; 0.03 eV in the final-state part alone) and 0.15 eV for Al (6%; 6 molecules; 0.09 eV in the final-state part alone). In tests on a few insulators and semiconductors, a line moved by 0.03 eV on average and 0.16 at most with the holes twice as far apart, at the same coverage (21 holes, in PBEsol); by 0.03 eV on average and 0.10 at most with a thicker slab (9 holes, in PBEsol); by 0.01 eV on average and 0.08 at most with a finer k-mesh (15 holes, in PBEsol); by 0.03 eV on average and 0.13 at most with a cutoff of 600 eV and exact projectors (9 holes, in r²SCAN). Between our thin slabs of one compound, the distance of the substrate's own lines from each other varies by up to about 0.4 eV (0.7 in SrTiO₃). No shift of a surface species from a free molecule was checked against measurements, and such a one also has the error of the face's vacuum level. The lines are for this coverage, and include the field of the species in the other cells. In three PBEsol tests outside metals, a quarter of the coverage moved a line by 0.14 to 0.37 eV, or 14 to 27% of the species' change to the vacuum level. A line also depends on its structure: bonds 0.02 Å shorter moved one molecule's Hf 4f by 0.22 eV.", "substrate": {"about": "Its own lines are of a hole on one atom near the clean slab's middle, which is only 4 Å under its outermost atoms, moved by their initial-state shifts to the mean of that element's atoms there.", "binding_energy_eV": {"Al 2p3/2": {"r²SCAN": 77.53, "HSE06": 77.4, "PBEsol": 77.48}, "N 1s": {"r²SCAN": 401.11, "HSE06": 401.12, "PBEsol": 401.35}}, "electronic_permittivity_in_the_slab's_middle_in_r²SCAN": 4.3, "change_of_the_vacuum_level_from_the_clean_face's_in_r²SCAN_eV": -0.75}, "lines": [{"line": "Hf 4f7/2", "atom": "Hf1", "which_is": "Hf in C9H17HfN2, bonded to 2 N and 5 C, and to 2 N of the surface", "atoms_like_it_with_itself": 1, "bond_lengths_ang": {"N": [2.34, 2.36], "C": [2.46, 2.48, 2.54, 2.55, 2.59], "surface N": [2.15, 2.23]}, "height_over_the_clean_face's_outermost_heavy_atom_ang": 1.8, "doubt": "Its energy was slow to settle, probably as electrons drifted into a level that the hole pulls down. So every functional's value may include some or all of that transfer, and a measured line may be split, or lie higher. ", "binding_energy_eV": {"r²SCAN": 21.64, "HSE06": 21.58, "PBEsol": 21.32}, "shifts": [{"from": "free HfCp(NMe2)3's Hf bonded to 3 N and 5 C", "eV": {"r²SCAN": 1.19, "HSE06": 1.2, "PBEsol": 1.15}, "initial-state_part_in_r²SCAN_eV": 2.36, "final-state_part_in_r²SCAN_eV": -1.17}], "in_r²SCAN": {"bader_charge_without_and_with_the_hole_e": [2.29, 2.21], "species'_gain_of_bader_electrons_with_the_hole": 0.51, "correction_for_the_hole's_images_already_included_eV": 2.24}}, {"line": "N 1s", "atom": "N2", "which_is": "N in C2H6N, bonded to 2 C, and to Al of the surface", "atoms_like_it_with_itself": 1, "bond_lengths_ang": {"C": [1.42, 1.45], "surface Al": [1.88]}, "height_over_the_clean_face's_outermost_heavy_atom_ang": 1.9, "binding_energy_eV": {"r²SCAN": 402.27, "HSE06": 402.25, "PBEsol": 402.45}, "shifts": [{"from": "the substrate's own line", "eV": {"r²SCAN": 1.16, "HSE06": 1.13, "PBEsol": 1.09}, "initial-state_part_in_r²SCAN_eV": 0.45, "final-state_part_in_r²SCAN_eV": 0.71}, {"from": "free HfCp(NMe2)3's N bonded to 2 C and Hf (the mean of 3 such atoms, at 402.88 eV in r²SCAN, which lie from 402.71 to 402.98)", "eV": {"r²SCAN": -0.61, "HSE06": -0.62, "PBEsol": -0.63}, "initial-state_part_in_r²SCAN_eV": 0.11, "final-state_part_in_r²SCAN_eV": -0.72}], "in_r²SCAN": {"bader_charge_without_and_with_the_hole_e": [-1.44, -1.29], "species'_gain_of_bader_electrons_with_the_hole": 0.18, "correction_for_the_hole's_images_already_included_eV": 2.26}}, {"line": "C 1s", "atom": "C3", "which_is": "C in C2H6N, bonded to 3 H and N", "atoms_like_it_with_itself": 1, "bond_lengths_ang": {"H": [1.09, 1.1, 1.1], "N": [1.45]}, "height_over_the_clean_face's_outermost_heavy_atom_ang": 2.8, "binding_energy_eV": {"r²SCAN": 289.94, "HSE06": 289.92, "PBEsol": 289.94}, "shifts": [{"from": "free HfCp(NMe2)3's C bonded to 3 H and N", "eV": {"r²SCAN": -0.81, "HSE06": -0.84, "PBEsol": -0.8}, "initial-state_part_in_r²SCAN_eV": 0.11, "final-state_part_in_r²SCAN_eV": -0.92}], "in_r²SCAN": {"bader_charge_without_and_with_the_hole_e": [0.37, -0.77], "species'_gain_of_bader_electrons_with_the_hole": 0.15, "correction_for_the_hole's_images_already_included_eV": 2.34}}, {"line": "C 1s", "atom": "C4", "which_is": "C in C2H6N, bonded to 3 H and N", "atoms_like_it_with_itself": 1, "bond_lengths_ang": {"H": [1.09, 1.1, 1.16], "N": [1.42]}, "height_over_the_clean_face's_outermost_heavy_atom_ang": 2.1, "binding_energy_eV": {"r²SCAN": 290.46, "HSE06": 290.49, "PBEsol": 290.42}, "shifts": [{"from": "free HfCp(NMe2)3's C bonded to 3 H and N", "eV": {"r²SCAN": -0.29, "HSE06": -0.27, "PBEsol": -0.31}, "initial-state_part_in_r²SCAN_eV": 1.06, "final-state_part_in_r²SCAN_eV": -1.35}], "in_r²SCAN": {"bader_charge_without_and_with_the_hole_e": [0.37, -0.77], "species'_gain_of_bader_electrons_with_the_hole": 0.2, "correction_for_the_hole's_images_already_included_eV": 2.25}}, {"line": "N 1s", "atom": "N5", "which_is": "N in C9H17HfN2, bonded to 2 C and Hf, and to Al of the surface", "atoms_like_it_with_itself": 2, "bond_lengths_ang": {"C": [1.48, 1.48], "Hf": [2.36], "surface Al": [1.95]}, "height_over_the_clean_face's_outermost_heavy_atom_ang": 2.0, "binding_energy_eV": {"r²SCAN": 403.74, "HSE06": 403.77, "PBEsol": 403.89}, "shifts": [{"from": "the substrate's own line", "eV": {"r²SCAN": 2.63, "HSE06": 2.65, "PBEsol": 2.54}, "initial-state_part_in_r²SCAN_eV": 2.19, "final-state_part_in_r²SCAN_eV": 0.44}, {"from": "free HfCp(NMe2)3's N bonded to 2 C and Hf (the mean of 3 such atoms, at 402.88 eV in r²SCAN, which lie from 402.71 to 402.98)", "eV": {"r²SCAN": 0.86, "HSE06": 0.9, "PBEsol": 0.81}, "initial-state_part_in_r²SCAN_eV": 1.84, "final-state_part_in_r²SCAN_eV": -0.98}], "in_r²SCAN": {"bader_charge_without_and_with_the_hole_e": [-1.44, -1.28], "species'_gain_of_bader_electrons_with_the_hole": 0.22, "range_of_the_like_atoms'_initial-state_shifts_from_this_one_eV": [0.0, 0.05], "correction_for_the_hole's_images_already_included_eV": 2.27}}, {"line": "C 1s", "atom": "C6", "which_is": "C in C9H17HfN2, bonded to H, 2 C and Hf", "atoms_like_it_with_itself": 5, "bond_lengths_ang": {"H": [1.08], "C": [1.42, 1.42], "Hf": [2.46]}, "height_over_the_clean_face's_outermost_heavy_atom_ang": 3.0, "binding_energy_eV": {"r²SCAN": 290.08, "HSE06": 290.15, "PBEsol": 290.11}, "shifts": [{"from": "free HfCp(NMe2)3's C bonded to H, 2 C and Hf", "eV": {"r²SCAN": 0.15, "HSE06": 0.12, "PBEsol": 0.13}, "initial-state_part_in_r²SCAN_eV": 1.19, "final-state_part_in_r²SCAN_eV": -1.04}], "in_r²SCAN": {"bader_charge_without_and_with_the_hole_e": [-0.25, -1.29], "species'_gain_of_bader_electrons_with_the_hole": 0.23, "range_of_the_like_atoms'_initial-state_shifts_from_this_one_eV": [-0.18, 0.02], "correction_for_the_hole's_images_already_included_eV": 2.37}}, {"line": "C 1s", "atom": "C7", "which_is": "C in C9H17HfN2, bonded to 3 H and N", "atoms_like_it_with_itself": 2, "bond_lengths_ang": {"H": [1.08, 1.1, 1.1], "N": [1.48]}, "height_over_the_clean_face's_outermost_heavy_atom_ang": 2.7, "binding_energy_eV": {"r²SCAN": 290.37, "HSE06": 290.37, "PBEsol": 290.35}, "shifts": [{"from": "free HfCp(NMe2)3's C bonded to 3 H and N", "eV": {"r²SCAN": -0.38, "HSE06": -0.39, "PBEsol": -0.38}, "initial-state_part_in_r²SCAN_eV": 0.67, "final-state_part_in_r²SCAN_eV": -1.05}], "in_r²SCAN": {"bader_charge_without_and_with_the_hole_e": [0.33, -0.79], "species'_gain_of_bader_electrons_with_the_hole": 0.18, "correction_for_the_hole's_images_already_included_eV": 2.32}}, {"line": "C 1s", "atom": "C8", "which_is": "C in C9H17HfN2, bonded to 3 H and N", "atoms_like_it_with_itself": 2, "bond_lengths_ang": {"H": [1.08, 1.09, 1.1], "N": [1.48]}, "height_over_the_clean_face's_outermost_heavy_atom_ang": 2.5, "binding_energy_eV": {"r²SCAN": 290.68, "HSE06": 290.69, "PBEsol": 290.63}, "shifts": [{"from": "free HfCp(NMe2)3's C bonded to 3 H and N", "eV": {"r²SCAN": -0.07, "HSE06": -0.08, "PBEsol": -0.1}, "initial-state_part_in_r²SCAN_eV": 1.15, "final-state_part_in_r²SCAN_eV": -1.22}], "in_r²SCAN": {"bader_charge_without_and_with_the_hole_e": [0.32, -0.81], "species'_gain_of_bader_electrons_with_the_hole": 0.19, "range_of_the_like_atoms'_initial-state_shifts_from_this_one_eV": [0.0, 0.17], "correction_for_the_hole's_images_already_included_eV": 2.29}}, {"line": "Al 2p3/2", "atom": "Al9", "which_is": "surface Al bonded to 3 N, and to N of the species", "atoms_like_it_with_itself": 1, "bond_lengths_ang": {"N": [1.81, 1.9, 1.98], "species N": [1.88]}, "height_over_the_clean_face's_outermost_heavy_atom_ang": 0.1, "binding_energy_eV": {"r²SCAN": 77.25, "HSE06": 77.13, "PBEsol": 77.21}, "shifts": [{"from": "the substrate's own line", "eV": {"r²SCAN": -0.28, "HSE06": -0.27, "PBEsol": -0.27}, "initial-state_part_in_r²SCAN_eV": -0.39, "final-state_part_in_r²SCAN_eV": 0.11}], "in_r²SCAN": {"bader_charge_without_and_with_the_hole_e": [2.4, 2.68], "correction_for_the_hole's_images_already_included_eV": 2.1}}, {"line": "Al 2p3/2", "atom": "Al10", "which_is": "surface Al bonded to 3 N, and to N of the species", "atoms_like_it_with_itself": 2, "bond_lengths_ang": {"N": [1.84, 1.88, 1.91], "species N": [1.95]}, "height_over_the_clean_face's_outermost_heavy_atom_ang": 0.0, "binding_energy_eV": {"r²SCAN": 78.16, "HSE06": 78.04, "PBEsol": 78.06}, "shifts": [{"from": "the substrate's own line", "eV": {"r²SCAN": 0.63, "HSE06": 0.64, "PBEsol": 0.58}, "initial-state_part_in_r²SCAN_eV": 0.6, "final-state_part_in_r²SCAN_eV": 0.03}], "in_r²SCAN": {"bader_charge_without_and_with_the_hole_e": [2.39, 2.65], "correction_for_the_hole's_images_already_included_eV": 2.12}}, {"line": "N 1s", "atom": "N11", "which_is": "surface N bonded to 3 Al, and to Hf of the species", "atoms_like_it_with_itself": 2, "bond_lengths_ang": {"Al": [1.86, 1.91, 1.97], "species Hf": [2.23]}, "height_over_the_clean_face's_outermost_heavy_atom_ang": 0.2, "binding_energy_eV": {"r²SCAN": 401.08, "HSE06": 401.1, "PBEsol": 401.34}, "shifts": [{"from": "the substrate's own line", "eV": {"r²SCAN": -0.03, "HSE06": -0.02, "PBEsol": -0.01}, "initial-state_part_in_r²SCAN_eV": 0.19, "final-state_part_in_r²SCAN_eV": -0.22}], "in_r²SCAN": {"bader_charge_without_and_with_the_hole_e": [-2.21, -1.68], "range_of_the_like_atoms'_initial-state_shifts_from_this_one_eV": [0.0, 0.24], "correction_for_the_hole's_images_already_included_eV": 2.13}}], "agreement_of_the_functionals": {"shifts_whose_sign_they_agree_on": 11, "shifts_whose_sign_they_disagree_on": 0, "other_shifts_within_0.1_eV_of_zero_in_one_or_more": 2, "their_mean_span": "0.04 eV, or 6% of the shifts' mean size"}, "clean_face's_top_atoms'_binding_energies_in_r²SCAN_eV": ["N bonded to 3 Al, 0.0 Å deep: 400.17", "Al bonded to 3 N, 0.2 Å deep: 78.31", "Al bonded to 4 N, 0.8 Å deep: 77.14", "N bonded to 4 Al, 0.8 Å deep: 401.69"], "structure": {"about": "In Å, with z along the outward normal. The atoms with lines are numbered, and the rest of the species and the slab's nearest atoms follow.", "cell_ang": [[13.624, 0.0, 0.0], [-4.855, 12.462, 0.0], [0.0, 0.0, 24.0]], "atoms": ["Hf1 0.00 0.00 0.00", "N2 -0.87 -4.02 0.10", "C3 -1.82 -4.60 1.04", "C4 0.43 -4.52 0.37", "N5 2.35 -0.09 0.21", "C6 -1.73 -1.23 1.24", "C7 3.34 0.76 0.91", "C8 2.59 -1.44 0.77", "Al9 -1.47 -3.76 -1.66", "Al10 2.29 -0.16 -1.73", "N11 0.78 -1.32 -1.62", "C 0.01 -0.46 2.50", "C -0.92 0.59 2.35", "C -1.99 0.12 1.56", "C -0.50 -1.59 1.83", "H 0.94 -0.41 3.05", "H -0.80 1.58 2.76", "H -2.85 0.70 1.25", "H -2.37 -1.90 0.68", "H -0.04 -2.56 1.74", "C -1.03 3.03 0.51", "N 0.21 2.33 0.12", "C 1.28 3.03 0.85", "H -1.12 3.12 1.60", "H -0.99 4.08 0.15", "H -1.93 2.55 0.12", "H 2.24 2.87 0.38", "H 1.11 4.11 0.81", "H 1.31 2.72 1.90", "H 1.24 -3.98 -0.13", "H 0.68 -4.56 1.45", "H 0.58 -5.64 0.11", "H -1.59 -4.31 2.08", "H -2.84 -4.26 0.80", "H -1.84 -5.70 0.99", "H 3.60 -1.79 0.51", "H 2.54 -1.43 1.86", "H 1.89 -2.18 0.38", "H 3.03 0.98 1.93", "H 3.56 1.66 0.35", "H 4.30 0.22 0.96", "N -2.85 -4.91 -1.85", "N 3.74 -0.88 -2.61", "Al -0.66 -0.77 -2.66", "N 1.63 1.39 -2.58", "N 0.09 -4.27 -2.62", "Al 0.15 2.19 -1.80", "Al 1.43 -2.95 -2.51", "N -2.00 -2.08 -2.56", "Al 0.59 -5.89 -1.88", "N -1.15 0.76 -1.64", "N 4.50 1.96 -1.79", "N 2.94 -3.68 -1.76", "Al -2.11 4.29 -1.97", "N -3.37 3.05 -1.76", "N 2.37 4.23 -1.81", "Al 4.25 -2.51 -1.99", "N -0.68 -7.14 -1.80", "N -0.52 3.67 -2.64", "Al -2.15 -6.40 -2.58", "Al -2.71 1.53 -2.51", "Al -4.28 -4.14 -2.57", "Al -3.62 -1.45 -1.98", "Al 5.14 0.42 -2.55", "Al 3.02 2.70 -2.57"]}, "run_times": ["the ground state of a slab in VASP, in PBEsol and then r²SCAN and then HSE06, with its answer to a field (214 atoms): 3,239 s on 16 vCPUs (AMD EPYC).", "a core hole of a slab in VASP, in PBEsol and then r²SCAN and then HSE06, 11 runs (214 atoms): 1,481 to 2,574 s each on 16 vCPUs (AMD EPYC, Intel Xeon)."]}